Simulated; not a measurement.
{"formula": "Hf2TcIr", "space_group": "Fm-3m", "property": "Mössbauer parameters", "of": {"nucleus": "193Ir"}, "method": {"name": "r²SCAN", "program": "dft", "known_error": "In our tests its isomer shifts missed 7 measured ones by 0.12 mm/s on average, of a range of 2.5, but none was in an alloy."}, "notes": ["The parameters are for atoms at rest. They are calculated with harder PAW data than usual. Velocities are for the γ ray of 73 keV.", "The isomer shift is against Ir metal, from the density at the nucleus by a straight line that is fitted to the measured shifts of 7 sites. So few sites make the known error itself unsure, and five of them are complex ions, which we calculated in salts of our own choice.", "The values leave out spin–orbit coupling."], "values": {"sites": {"Ir": {"isomer_shift_mm_per_s": 1.2, "quadrupole_splitting_mm_per_s": 0}}}, "structure": {"cell": {"a": 6.498}, "sites": [["Hf", "8c", 0.25, 0.25, 0.25], ["Tc", "4a", 0, 0, 0], ["Ir", "4b", 0.5, 0.5, 0.5]], "relaxed_in": "r²SCAN", "starting_structure": "a calculated one from the Materials Project"}, "ground_state": {"method": "r²SCAN", "program": "dft", "energy_above_hull_meV_per_atom": 0, "magnetic_order": "none"}, "notes_on_the_results": {"notes": ["By Löwdin's projections, Ir's d orbitals hold 7.90 electrons. These counts move charge from anions to cations, so they compare only between sites with like neighbours, and to about 0.03 electron."]}, "run_times": {"this_property": ["r²SCAN single point with electric field gradients, 2 runs (4 atoms, 800 eV cutoff): 40 s (18×18×18 k-mesh) and 90 s (24×24×24 k-mesh) on 4 vCPUs (Intel Xeon).", "r²SCAN single point (4 atoms, 15×15×15 k-mesh): 41 s on 4 vCPUs (Intel Xeon).", "Together these used 11 vCPU-minutes."]}}